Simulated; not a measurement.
{"material": "amorphous SiO₂/largely crystalline HfO₂ with an oxide layer of Tm", "family": "dipole layers between amorphous silica and largely crystalline hafnia", "design": {"dopant": "Tm", "codopant": null, "share": 50}, "added_cations_1e14_per_cm2": {"Tm": 7.26}, "method": "Learned potentials made this structure. NEP89 quenched the two films, and PET-MAD relaxed them, and then, with every mass set to 25 u, melted the middle of the stack at 5000 K, held it at 3200 K for 4.5 ps, cooled it to 1400 K in 9 ps and then to 100 K, and relaxed it. r²SCAN in our DFT code at 500 eV (PAW, Γ point, dipole correction) then relaxed it for up to 12 steps, towards 0.12 eV/Å. Atoms tagged 0 stayed where the potentials put them, and those tagged 2 moved as one body. The undoped stacks' and crystalline oxides' values were calculated beforehand in our DFT code, with the same PAW files. A threshold shift is the vacuum step of a blank, which is the same stack with a layer of HfO₂, less this stack's. The learned potential is poor for open 4f shells, so it melted Lu in place of Tm, and only the DFT relaxation tells the two apart. There Tm is trivalent, with its 4f electrons held in the core, so their levels are left out of the gap.", "check_against_measurements": "This method missed its check: for six elements, differences between mean shifts were 0.32 V off, where 0.25 was allowed and predicting no change gives 0.44. That supports a large change's direction, and not its size. The other quantities are unchecked. No measured shift was compared for Tm.", "limits": "There is no silicon channel, gate metal or fixed charge, and the layer was put at the interface by hand. The potentials have no explicit long-range electrostatics. PET-MAD's energies favour large dipoles more than r²SCAN's do, so it probably exaggerates differences between layers. The slab's free faces can set its gap. The melt's height is fixed by an assumed volume for each oxide, which the added thickness mostly repeats.", "note": "This is one small glass. Its step scatters from glass to glass by 0.6 to 1.2 V, depending on the layer, so only the mean of many is a prediction. A state's shares are as our DFT code divides it among the atoms, and another division would give other shares.", "caution": "Some of these results are doubtful; see the notes after them.", "zero_of_the_shifts": "The blank only adds HfO₂ to HfO₂, which should shift nothing, yet its vacuum step lies 0.26 ± 0.05 V from that of the stack with no layer, for an unknown cause. So the zero of these shifts is unsure by about that much, and those from the blank were mostly more negative than the measured ones.", "threshold_shift_of_all_cells_V": {"mean": -0.266, "standard_error": 0.083, "cells": 126, "mean_from_the_stack_with_no_layer": -0.01}, "r2SCAN": {"vacuum_step_hafnia_less_silica_eV": -1.741, "slab_gap_eV": 3.954, "highest_filled_state_shares": {"O": 0.95, "Si": 0.03, "Hf": 0.0, "Tm": 0.02}, "lowest_empty_state_shares": {"O": 0.41, "Si": 0.0, "Hf": 0.59, "Tm": 0.0}, "threshold_shift_V": 0.353, "largest_force_left_eV_per_angstrom": 0.114, "dopants": {"Tm": {"effective_coordination_number": 5.25, "oxygen_bond_angstrom": 2.225, "share_of_its_oxygens_on_Si": 0.47, "share_of_its_oxygens_on_Hf": 0.62}}, "Si_O_Si_bridges": 40, "oxygens_on_one_Si": 16, "O_O_bonds": 0}, "structure_from_the_learned_potentials": {"cell_angstrom": [10.5, 10.5, 29.0], "elements": "O O O Si O O Si Si O O O O O O Si O O Si Si O O O Si O O Si Si Si Si O O O Si Si O O O O O O O O O Si O Si O O O O O O Si Si Si O Si O Si O Si O O Si O Si Si O O O O O O O Hf O O O Hf O O O Hf O O O O Hf Hf Hf O Hf Hf Hf O Hf Hf O Hf O Hf Hf O O O Hf Hf O O O O O Hf O O O Hf O O O Hf Hf O Hf O Hf Hf O O O O O O O O O Hf O O O O O O O O Tm O O O Tm O O O O O Tm Tm Tm Tm Tm O Tm O O", "tags": "00101011101100111000011000001111010101111000110011001100011111110000110021212221121112122211212111211121221221111212221222212111111222112222121211111111111111111111", "positions_angstrom": [[1.993, 1.491, 8.883], [4.124, 2.274, 7.486], [2.287, 2.73, 12.108], [9.264, 4.665, 5.962], [0.831, 8.558, 9.736], [5.684, 2.677, 5.455], [6.179, 10.257, 8.74], [3.733, 2.702, 11.324], [5.804, 9.458, 10.151], [8.797, 4.752, 7.517], [5.599, 8.596, 13.075], [0.652, 5.967, 9.957], [2.145, 7.383, 7.946], [10.11, 0.345, 8.638], [7.127, 5.272, 10.965], [8.118, 8.392, 12.882], [3.556, 3.303, 9.812], [0.971, 0.713, 7.876], [4.201, 2.12, 5.88], [4.209, 0.537, 5.518], [8.827, 8.846, 5.972], [4.34, 1.155, 11.346], [0.048, 9.952, 10.027], [0.707, 1.694, 6.593], [6.186, 9.282, 5.951], [2.077, 8.446, 6.714], [9.853, 7.606, 6.281], [4.667, 9.713, 6.339], [5.715, 0.424, 10.929], [7.616, 3.934, 11.871], [8.912, 3.253, 9.726], [6.799, 4.697, 9.428], [0.854, 7.152, 8.911], [9.105, 3.349, 11.362], [7.365, 2.613, 7.586], [4.634, 3.738, 12.135], [4.688, 10.034, 7.928], [3.279, 2.918, 14.675], [10.362, 7.282, 12.161], [2.896, 0.377, 14.251], [3.547, 3.296, 17.899], [10.065, 7.369, 7.908], [2.804, 2.816, 5.307], [7.881, 3.848, 8.503], [9.414, 2.092, 12.334], [8.962, 3.282, 16.218], [1.689, 9.894, 7.318], [1.978, 3.761, 7.584], [10.197, 4.524, 11.8], [6.126, 6.213, 11.785], [3.549, 8.567, 6.038], [7.71, 10.076, 7.975], [4.049, 1.485, 14.719], [10.045, 6.019, 11.178], [2.926, 2.761, 8.453], [8.186, 3.61, 5.289], [1.425, 3.113, 6.199], [6.269, 1.19, 9.575], [6.944, 9.464, 13.199], [10.305, 9.748, 13.441], [5.556, 6.92, 13.2], [6.228, 10.082, 17.95], [6.767, 0.299, 12.181], [9.604, 8.735, 12.355], [9.304, 6.249, 5.545], [7.235, 2.443, 5.963], [7.643, 9.903, 6.364], [7.726, 0.898, 5.673], [9.282, 9.483, 10.932], [8.878, 3.039, 17.891], [0.268, 4.088, 5.628], [0.856, 7.983, 5.73], [8.109, 4.734, 23.659], [9.104, 8.038, 16.258], [1.565, 2.981, 23.283], [4.051, 6.431, 13.433], [8.107, 1.235, 23.654], [0.093, 9.982, 21.897], [9.48, 8.231, 22.184], [4.004, 1.457, 19.981], [3.82, 8.371, 16.241], [0.091, 2.983, 21.895], [2.433, 6.912, 16.215], [9.134, 8.221, 19.861], [6.602, 4.745, 19.814], [2.816, 9.989, 21.699], [3.845, 8.177, 19.994], [1.565, 9.982, 23.285], [1.566, 6.481, 23.278], [6.816, 6.482, 23.286], [1.063, 6.467, 17.782], [2.493, 2.956, 19.652], [4.232, 8.234, 22.181], [2.326, 9.798, 19.687], [2.86, 8.234, 23.651], [7.695, 9.987, 19.472], [7.67, 6.49, 19.605], [6.63, 8.193, 19.661], [6.812, 2.981, 23.283], [1.273, 8.482, 15.76], [7.67, 2.916, 19.604], [10.388, 4.738, 18.432], [0.417, 1.233, 23.711], [9.115, 1.277, 20.01], [2.86, 4.731, 23.649], [9.479, 1.232, 22.183], [5.07, 1.208, 18.259], [5.668, 8.236, 23.711], [5.341, 2.981, 21.893], [2.264, 5.203, 15.29], [6.609, 1.21, 19.788], [3.572, 10.093, 18.161], [2.497, 10.068, 16.266], [2.818, 6.484, 21.695], [6.31, 6.325, 17.742], [5.344, 6.484, 21.896], [4.227, 1.231, 22.183], [0.418, 4.735, 23.709], [1.071, 9.737, 17.982], [8.067, 9.982, 21.7], [6.815, 9.982, 23.283], [9.477, 4.732, 22.184], [8.11, 8.232, 23.657], [5.095, 4.707, 18.396], [0.419, 8.229, 23.71], [2.48, 6.496, 19.628], [10.17, 8.162, 18.072], [1.002, 3.028, 18.24], [10.365, 4.137, 16.268], [9.021, 10.037, 17.88], [9.165, 4.62, 20.048], [8.066, 6.482, 21.701], [0.094, 6.482, 21.889], [5.667, 4.732, 23.708], [6.136, 2.983, 18.042], [1.252, 8.072, 19.796], [4.23, 4.732, 22.179], [5.666, 1.232, 23.71], [2.813, 2.978, 21.696], [2.858, 1.234, 23.659], [3.944, 4.744, 20.059], [8.063, 2.986, 21.699], [8.984, 6.255, 18.07], [5.346, 9.983, 21.89], [7.536, 10.297, 14.469], [1.075, 1.072, 12.787], [8.916, 1.842, 15.454], [1.467, 1.137, 19.835], [8.508, 6.137, 10.693], [5.024, 8.279, 18.108], [4.121, 1.08, 16.318], [5.506, 1.671, 14.143], [1.372, 4.817, 19.856], [6.503, 6.612, 14.463], [7.826, 4.207, 15.582], [7.483, 1.966, 13.755], [9.425, 9.989, 15.471], [10.47, 1.141, 18.3], [1.938, 3.228, 16.283], [3.135, 4.573, 13.342], [1.04, 1.107, 16.192], [7.73, 6.329, 16.04], [1.021, 0.275, 10.985], [3.648, 6.296, 17.921]]}, "structure_after_r2SCAN": {"cell_angstrom": [10.5, 10.5, 29.0], "elements": "O O O Si O O Si Si O O O O O O Si O O Si Si O O O Si O O Si Si Si Si O O O Si Si O O O O O O O O O Si O Si O O O O O O Si Si Si O Si O Si O Si O O Si O Si Si O O O O O O O Hf O O O Hf O O O Hf O O O O Hf Hf Hf O Hf Hf Hf O Hf Hf O Hf O Hf Hf O O O Hf Hf O O O O O Hf O O O Hf O O O Hf Hf O Hf O Hf Hf O O O O O O O O O Hf O O O O O O O O Tm O O O Tm O O O O O Tm Tm Tm Tm Tm O Tm O O", "tags": "00101011101100111000011000001111010101111000110011001100011111110000110021212221121112122211212111211121221221111212221222212111111222112222121211111111111111111111", "positions_angstrom": [[1.993, 1.491, 8.883], [4.124, 2.274, 7.486], [2.047, 2.681, 11.97], [9.264, 4.665, 5.962], [0.816, 8.554, 9.742], [5.684, 2.677, 5.455], [6.18, 10.239, 8.727], [3.548, 2.611, 11.302], [5.764, 9.414, 10.108], [8.797, 4.752, 7.517], [5.247, 8.522, 12.883], [0.559, 5.979, 9.967], [2.145, 7.383, 7.946], [10.11, 0.345, 8.638], [6.97, 5.321, 10.819], [7.792, 8.357, 12.682], [3.523, 3.322, 9.824], [0.971, 0.713, 7.876], [4.201, 2.12, 5.88], [4.209, 0.537, 5.518], [8.827, 8.846, 5.972], [4.113, 1.057, 11.215], [-0.042, 9.908, 9.986], [0.707, 1.694, 6.593], [6.186, 9.282, 5.951], [2.077, 8.446, 6.714], [9.853, 7.606, 6.281], [4.667, 9.713, 6.339], [5.521, 0.381, 10.843], [7.411, 4.036, 11.797], [8.834, 3.27, 9.765], [6.722, 4.706, 9.302], [0.854, 7.152, 8.911], [8.901, 3.408, 11.41], [7.365, 2.613, 7.586], [4.415, 3.541, 12.274], [4.688, 10.034, 7.928], [2.692, 2.782, 14.636], [10.135, 7.31, 12.128], [2.409, 0.248, 14.12], [2.676, 3.127, 17.757], [10.065, 7.369, 7.908], [2.804, 2.816, 5.307], [7.881, 3.848, 8.503], [9.138, 2.165, 12.409], [8.218, 3.127, 16.113], [1.689, 9.894, 7.318], [1.978, 3.761, 7.584], [10.012, 4.579, 11.835], [5.851, 6.226, 11.515], [3.549, 8.567, 6.038], [7.71, 10.076, 7.975], [3.511, 1.367, 14.668], [9.891, 6.046, 11.129], [2.926, 2.761, 8.453], [8.186, 3.61, 5.289], [1.425, 3.113, 6.199], [6.175, 1.175, 9.56], [6.594, 9.372, 13.086], [9.881, 9.788, 13.29], [5.158, 6.846, 12.903], [5.372, 9.895, 17.866], [6.483, 0.289, 12.163], [9.291, 8.724, 12.202], [9.304, 6.249, 5.545], [7.235, 2.443, 5.963], [7.643, 9.903, 6.364], [7.726, 0.898, 5.673], [9.104, 9.406, 10.737], [8.016, 2.978, 17.768], [0.268, 4.088, 5.628], [0.856, 7.983, 5.73], [7.134, 4.558, 23.516], [8.476, 7.818, 16.123], [0.59, 2.805, 23.14], [3.644, 6.356, 13.023], [7.132, 1.058, 23.512], [-0.881, 9.806, 21.755], [8.505, 8.055, 22.042], [3.056, 1.258, 19.853], [3.028, 8.154, 16.093], [-0.883, 2.807, 21.753], [1.558, 6.794, 16.066], [8.207, 8.031, 19.821], [5.669, 4.575, 19.705], [1.842, 9.813, 21.557], [2.919, 8.007, 19.845], [0.591, 9.806, 23.143], [0.591, 6.304, 23.136], [5.842, 6.305, 23.144], [0.226, 6.323, 17.638], [1.586, 2.783, 19.491], [3.257, 8.058, 22.039], [1.431, 9.651, 19.498], [1.885, 8.058, 23.509], [6.795, 9.799, 19.372], [6.762, 6.298, 19.471], [5.722, 7.987, 19.541], [5.838, 2.805, 23.141], [0.563, 8.429, 15.433], [6.769, 2.753, 19.471], [9.518, 4.596, 18.321], [-0.558, 1.057, 23.569], [8.207, 1.135, 19.84], [1.885, 4.555, 23.507], [8.505, 1.056, 22.041], [4.228, 1.015, 18.187], [4.694, 8.06, 23.569], [4.367, 2.805, 21.751], [1.617, 5.113, 15.086], [5.705, 1.041, 19.705], [2.727, 9.912, 18.001], [1.841, 9.928, 16.04], [1.844, 6.307, 21.553], [5.497, 6.102, 17.563], [4.369, 6.308, 21.754], [3.252, 1.055, 22.041], [-0.556, 4.559, 23.566], [0.195, 9.564, 17.736], [7.093, 9.806, 21.558], [5.84, 9.806, 23.141], [8.503, 4.556, 22.042], [7.135, 8.056, 23.514], [4.22, 4.536, 18.259], [-0.556, 8.053, 23.567], [1.591, 6.335, 19.47], [9.283, 8.013, 18.049], [0.131, 2.873, 18.045], [9.532, 4.113, 16.146], [8.155, 9.792, 17.843], [8.239, 4.452, 19.914], [7.092, 6.306, 21.558], [-0.881, 6.305, 21.747], [4.693, 4.556, 23.566], [5.27, 2.805, 17.93], [0.338, 7.927, 19.637], [3.256, 4.556, 22.037], [4.691, 1.055, 23.567], [1.838, 2.802, 21.554], [1.884, 1.058, 23.517], [3.021, 4.568, 19.91], [7.089, 2.81, 21.557], [8.14, 6.127, 17.987], [4.371, 9.807, 21.748], [7.095, 10.124, 14.423], [0.692, 1.115, 12.774], [8.35, 1.631, 15.524], [0.535, 0.962, 19.64], [8.369, 6.172, 10.597], [4.175, 8.072, 17.97], [3.486, 0.899, 16.237], [4.994, 1.496, 14.164], [0.469, 4.652, 19.722], [6.034, 6.457, 14.204], [7.074, 3.891, 15.296], [6.955, 1.898, 13.765], [9.031, 9.736, 15.307], [9.56, 0.979, 18.104], [1.164, 3.121, 16.107], [2.757, 4.482, 13.226], [0.432, 0.976, 15.935], [7.083, 6.11, 15.88], [0.818, 0.263, 11.006], [2.798, 6.13, 17.788]]}, "notes_on_the_results": {"known_limit": "Where our DFT code holds a lanthanide's 4f shell in the core, it uses pslibrary's PAW files with an added f projector. That projector was set by agreement with VASP, so a repeat in VASP isn't wholly independent. "}, "run_times": ["melt and quench of 2 cells with the learned potential PET-MAD, 64 runs (164 atoms): 2,026 to 4,630 s each on 4 vCPUs (AMD EPYC, Intel Xeon).", "r²SCAN relaxation in our DFT code, 127 runs (164 atoms): 117 to 1,345 s each on 16 vCPUs (AMD EPYC, Intel Xeon).", "HSE06 single point in our DFT code, 4 runs (164 atoms): 503 to 930 s each on 16 vCPUs (AMD EPYC, Intel Xeon)."]}